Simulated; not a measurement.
{"formula": "Y3Mg3RhIrCu", "space_group": "P-6", "property": "plasma frequency and Fermi velocity", "method": {"name": "r²SCAN", "program": "The DFT code and BoltzTraP2 26.3.1", "known_error": "In our tests on 28 metals, its plasma frequencies missed the measured ones by 13% in the median and were mostly too high, most of all in the magnets Fe and FeSn, at 1.7 and 2.6 times the measured."}, "notes": ["BoltzTraP2 interpolated the bands from 952 irreducible k-points. The sums over the Fermi surface are at 300 K, without spin–orbit coupling. The plasma frequency is Drude's, unscreened. All electrons are taken to have one mean free path λ, which isn't calculated. Correlations that make electrons heavier are left out."], "structure": {"cell": {"a": 7.344, "c": 3.983}, "sites": [["Y", "3j", 0.0856, 0.3367, 0], ["Mg", "3k", 0.4218, 0.3333, 0.5], ["Rh", "1b", 0, 0, 0.5], ["Ir", "1d", "1/3", "2/3", 0.5], ["Cu", "1e", "2/3", "1/3", 0]], "relaxed_in": "r²SCAN", "starting_structure": "a calculated one from the Open Quantum Materials Database"}, "values": {"plasma_frequency_eV": 3.28, "rms_fermi_velocity_1e5_m_per_s": 3.82, "resistivity_times_mean_free_path_1e-16_ohm_m2": 19.8, "lowest_plasma_frequency_eV": 2.7, "highest_plasma_frequency_eV": 4.19, "resistivity_times_mean_free_path_along_best_axis_1e-16_ohm_m2": 11.4, "resistivity_times_mean_free_path_along_worst_axis_1e-16_ohm_m2": 31.2}, "ground_state": {"method": "r²SCAN", "program": "dft", "energy_above_hull_meV_per_atom": 0, "magnetic_order": "none"}, "notes_on_the_results": {"notes": ["The plasma frequency is 2.70 eV in the ab plane and 4.19 along c, with a root mean square of 3.28. On their own k-mesh, these sums have 0.58 states per eV and atom at the Fermi level.", "The resistivity times λ is 31.2 × 10⁻¹⁶ Ω m² in the ab plane and 11.4 along c, with a harmonic mean of 19.8."]}, "run_times": {"this_property": ["r²SCAN single point with band energies (9 atoms, 270 k-points, bands at 63 k-points): 34 s on 4 vCPUs (AMD EPYC).", "r²SCAN single point with band energies, 6 runs (9 atoms, 270 k-points): from 17 s (bands at 135 k-points) to 38 s (bands at 952 k-points) on 16 vCPUs (AMD EPYC), summing to 2.2 min.", "BoltzTraP2, band interpolation and Boltzmann transport, 4 runs (9 atoms, 6 bands): from 6 s (135 irreducible k-points) to 13 s (952 irreducible k-points) on 4 vCPUs (AMD EPYC), summing to 33 s.", "Together these used 39 vCPU-minutes."]}}